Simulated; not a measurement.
{"formula": "Hg5Te4S", "space_group": "R3m", "property": "core-level shift in X-ray photoemission", "of": {"line": "S 2p", "reference": "2H-TaS₂, in space group 194"}, "method": {"name": "r²SCAN without spin–orbit coupling, with a core electron lifted to the Fermi level on one atom in a supercell of 160 atoms, and the valence electrons relaxed (ΔSCF). Our own script subtracts the reference crystal's result", "program": "VASP 6.6.1", "known_error": "In our tests on 43 lines of metals it missed the measured shifts by 0.3 eV on average, and Pd's and Pt's in intermetallics were about 0.6 too high."}, "notes": ["A positive shift is a higher binding energy than the reference's. The initial-state part is from the level's depth in the ground state, and the screening part is positive where the hole is screened less well than in the reference. Satellites, vibrations and surfaces are left out.", "The level's depth is from the crystal's own cell, and the screening part from two runs of the supercell with the same settings, with the hole and without. There the hole's atom is a species of its own, and the others may have softer PAW files.", "The reference was calculated at its measured structure."], "caution": "Some of these results are doubtful; see the notes after them.", "values": {"binding_energy_from_the_fermi_level_eV": 161.36, "binding_energy_shift_eV": 0.55, "initial_state_part_eV": 0.77, "screening_part_eV": -0.23, "counted_from": "the Fermi level", "reference_counted_from": "the Fermi level"}, "structure": {"cell": {"a": 4.53, "c": 55.433}, "sites": [["Hg", "3a", 0, 0, 0], ["Hg", "3a", 0, 0, 0.1949], ["Hg", "3a", 0, 0, 0.3904], ["Hg", "3a", 0, 0, 0.5973], ["Hg", "3a", 0, 0, 0.7925], ["Te", "3a", 0, 0, 0.1443], ["Te", "3a", 0, 0, 0.5467], ["Te", "3a", 0, 0, 0.742], ["Te", "3a", 0, 0, 0.9489], ["S", "3a", 0, 0, 0.3444]], "relaxed_in": "r²SCAN+rVV10", "starting_structure": "a calculated one from the Alexandria database"}, "ground_state": {"method": "r²SCAN+rVV10", "program": "our DFT code", "energy_above_hull_meV_per_atom": 34, "magnetic_order": "none"}, "notes_on_the_results": {"notes": ["The supercell has few carriers with which to screen the hole, and its Fermi level rises by 0.4 eV, so the energy may be too high by up to that much.", "The remaining notes are on the crystal's structure and ground state.", "The ground state's bands, in r²SCAN+rVV10, touch or overlap only slightly, and that functional can close a real gap."]}, "run_times": {"this_property": ["VASP, r²SCAN ground state with its core levels, 2 runs: 26 s (6 atoms, 900 k-points) and 1.9 min (10 atoms, 289 k-points) on 16 vCPUs.", "VASP, r²SCAN ΔSCF core-level binding energy from a ground state and a core-hole run, 2 runs: 13 min (54 atoms, 48 k-points) and 62 min (160 atoms, 9 k-points) on 16 vCPUs.", "Together these used 21 vCPU-hours.", "Its runs, timed or not, include those on its reference."]}}